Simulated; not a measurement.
{"formula": "ScInTe3", "space_group": "Cmc2_1", "property": "phonon spectrum", "method": {"name": "harmonic phonons by finite displacements in r²SCAN+rVV10", "program": "The DFT code for the forces and phonopy 4.13 for the interpolation, with our own scripts for the force constants and sums", "known_error": "In our tests of r²SCAN on insulators without moments, the highest optical frequency at Γ, without any longitudinal shift, was typically 1.3% from the measured one (91 crystals) and the entropy at 298 K 1.2% (62), with nine in ten within about 6 and 4%, but one soft polar mode was 30% too low."}, "notes": ["The force constants are from frozen waves at 6 distinct wavevectors, on a superlattice that is at least 8 Å across. One 10.5 Å across wasn't run, since it might have passed our limits on one calculation's memory, time or number of runs.", "The LO–TO splitting is from Born charges and ε∞ found by perturbation theory with r²SCAN.", "The optical frequencies at Γ are without the shift of the longitudinal modes.", "The sums over the modes are given whether or not the crystal survives to each temperature, and leave out anharmonicity and thermal expansion.", "An instability between the calculated wavevectors could be missed, as could a weak one to a uniform strain.", "The Debye temperature is that of a Debye spectrum with the same mean frequency, and can lie far from the usual one, which rests on the sound waves.", "The dispersion's lines are in the reciprocal axes of the conventional cell, and run from Γ up to the wave that doubles the primitive cell. A point with * is interpolated, which is least sure for the lowest branches, and can make a real mode imaginary. At ζ = 0 the longitudinal modes have their shift for that direction. On a superlattice under 10 Å across, a low mode with * can be off by half or more, as one was in our test of HfVGe.", "Wavevectors q are in the reciprocal axes of the conventional cell. After ≡ comes the shortest equivalent one.", "The values leave out spin–orbit coupling.", "The remaining notes are on the crystal's structure and ground state.", "Without spin–orbit coupling, a narrow gap in r²SCAN+rVV10 of a compound of Sb, Te, Hg or Tl can be too wide as well as too narrow.", "With spin–orbit coupling a gap in r²SCAN+rVV10 is usually too narrow, so it needn't be nearer the real one than the gap without."], "caution": "Some of these results are doubtful; see the notes after them.", "structure": {"cell": {"a": 4.281, "b": 21.829, "c": 7.065}, "sites": [["Sc", "4a", 0, 0.1675, 0], ["In", "4a", 0, 0.3809, 0.0804], ["Te", "4a", 0, 0.0582, 0.7542], ["Te", "4a", 0, 0.2683, 0.2816], ["Te", "4a", 0, 0.3964, 0.695]], "relaxed_in": "r²SCAN+rVV10", "starting_structure": "a calculated one from the Alexandria database"}, "values": {"has_imaginary_modes": false, "highest_frequency_cm-1": 241, "optical_frequencies_at_gamma_cm-1": [33, 37, 37, 48, 48, 56, 61, 78, 81, 86, 86, 101, 119, 122, 127, 154, 154, 154, 154, 174, 175, 178, 184, 197, 213, 225, 234], "highest_longitudinal_frequency_at_gamma_cm-1": 241, "frequencies_at_zone_boundary_cm-1": {"q = (1, 0, 0) ≡ (0, 1, 0)": [10, 18, 27, 29, 35, 39, 46, 50, 55, 62, 76, 77, 86, 87, 102, 120, 122, 128, 153, 154, 154, 155, 174, 175, 178, 185, 198, 212, 234, 239], "q = (0, 0, 1/2)": [33, 33, 33, 33, 47, 47, 49, 49, 59, 59, 82, 82, 87, 87, 103, 103, 135, 135, 152, 152, 153, 153, 175, 175, 182, 182, 209, 209, 232, 232], "q = (1, 0, 1/2) ≡ (0, 1, 1/2)": [34, 34, 36, 36, 47, 47, 47, 47, 59, 59, 84, 84, 87, 87, 102, 102, 135, 135, 152, 152, 153, 153, 175, 175, 182, 182, 207, 207, 230, 230], "q = (1/2, 1/2, 1/2)": [40, 40, 47, 47, 52, 52, 66, 66, 70, 70, 82, 82, 99, 99, 114, 114, 126, 126, 151, 151, 158, 158, 170, 170, 181, 181, 200, 200, 221, 221], "q = (1/2, 1/2, 0)": [41, 43, 52, 55, 62, 64, 64, 65, 74, 75, 78, 79, 101, 102, 109, 109, 131, 131, 152, 152, 154, 154, 170, 171, 188, 188, 194, 195, 225, 227]}, "dispersion_cm-1": {"(ζ, 0, 0)": {"ζ = 0": [0, 0, 0, 33, 37, 37, 48, 48, 56, 61, 78, 81, 86, 87, 101, 119, 122, 127, 154, 154, 155, 157, 174, 178, 184, 197, 213, 222, 225, 234], "ζ = 1/2*": [41, 43, 52, 54, 63, 63, 64, 65, 74, 75, 78, 79, 102, 102, 109, 109, 131, 131, 152, 152, 154, 154, 170, 171, 188, 188, 194, 195, 225, 227], "ζ = 1": [10, 18, 27, 29, 35, 39, 46, 50, 55, 62, 76, 77, 86, 87, 102, 120, 122, 128, 153, 154, 154, 155, 174, 175, 178, 185, 198, 212, 234, 239]}, "(0, ζ, 0)": {"ζ = 0": [0, 0, 0, 33, 37, 37, 47, 48, 56, 61, 78, 82, 86, 86, 101, 119, 122, 128, 154, 154, 154, 155, 174, 175, 178, 185, 197, 217, 234, 239], "ζ = 1/2*": [7, 12, 18, 31, 35, 38, 46, 49, 55, 62, 76, 81, 86, 87, 102, 119, 122, 128, 153, 154, 154, 155, 174, 175, 178, 185, 197, 215, 234, 239], "ζ = 1": [10, 18, 27, 29, 35, 39, 46, 50, 55, 62, 76, 77, 86, 87, 102, 120, 122, 128, 153, 154, 154, 155, 174, 175, 178, 185, 198, 212, 234, 239]}, "(0, 0, ζ)": {"ζ = 0": [0, 0, 0, 33, 37, 37, 47, 48, 56, 61, 78, 81, 86, 86, 101, 121, 122, 127, 154, 154, 155, 156, 174, 175, 184, 195, 211, 213, 225, 241], "ζ = 1/4*": [17, 20, 34, 36, 42, 46, 47, 48, 55, 63, 71, 85, 86, 87, 102, 112, 127, 132, 154, 154, 155, 156, 174, 175, 181, 190, 210, 212, 226, 237], "ζ = 1/2": [33, 33, 33, 33, 47, 47, 49, 49, 59, 59, 82, 82, 87, 87, 103, 103, 135, 135, 152, 152, 153, 153, 175, 175, 182, 182, 209, 209, 232, 232]}}, "density_of_states": {"bin_width_cm-1": 20, "percent_of_modes": [1, 8, 16, 11, 10, 7, 7, 13, 6, 11, 6, 5]}, "mean_frequency_cm-1": 117, "mean_frequency_by_element_cm-1": {"Sc": 176, "In": 115, "Te": 98}, "debye_temperature_of_the_mean_frequency_K": 225, "widest_gap_cm-1": 14, "branch_groups": [{"branches": 18, "range_cm-1": [0, 135], "kinetic_energy_percent": {"Te": 78, "In": 16}}, {"branches": 4, "range_cm-1": [149, 158], "kinetic_energy_percent": {"Te": 50, "In": 41}}, {"branches": 8, "range_cm-1": [170, 241], "kinetic_energy_percent": {"Sc": 57, "Te": 24, "In": 18}}], "zero_point_energy_meV_per_atom": 21.8, "vibrational_free_energy_meV_per_atom": {"50 K": 20, "100 K": 13, "200 K": -15, "298 K": -55, "600 K": -221, "1000 K": -502}, "vibrational_entropy_J_per_K_mol_atoms": {"50 K": 8.3, "100 K": 19.2, "200 K": 34.1, "298 K": 43.6, "600 K": 60.8, "1000 K": 73.4}, "isochoric_heat_capacity_J_per_K_mol_atoms": {"50 K": 11.9, "100 K": 19.3, "200 K": 23.2, "298 K": 24.1, "600 K": 24.7, "1000 K": 24.9}, "isochoric_specific_heat_at_298_K_J_per_g_K": 0.222, "mean_on_site_force_constant_N_per_m": {"Sc": 90, "In": 116, "Te": 91}, "rms_displacement_along_one_axis_at_298_K_Å": {"Sc": 0.118, "In": 0.136, "Te": 0.122}, "rms_displacement_along_one_axis_at_0_K_Å": {"Sc": 0.052, "In": 0.045, "Te": 0.042}, "rms_displacement_by_axis_at_298_K_Å": {"Sc": {"a": 0.114, "b": 0.122, "c": 0.119}, "In": {"a": 0.124, "b": 0.16, "c": 0.119}, "Te": {"a": 0.116, "b": 0.126, "c": 0.124}}}, "ground_state": {"method": "r²SCAN+rVV10", "program": "dft", "energy_above_hull_meV_per_atom": 18, "magnetic_order": "none"}, "notes_on_the_results": {"notes": ["The zone's boundary is listed only where a wave doubles the cell. The softest mode there has 70% of its kinetic energy on Te and 22% on In, and moves the atoms mostly along c.", "The displacements are rough, since they rest on long waves that slide layers, chains or molecules past one another."]}, "run_times": {"this_property": ["r²SCAN+rVV10 single point (10 atoms, 160 k-points): 50 s on 4 vCPUs (AMD EPYC).", "r²SCAN+rVV10 single point, 80 runs: from 19 s (10 atoms, 160 k-points) to 90 s (20 atoms, 80 k-points) on 16 vCPUs, summing to 71 min.", "r²SCAN DFPT permittivity and Born charges with their ground state (10 atoms, 60 k-points, 630-point k-mesh for the density and further k-points of its own for the field's response): 88 s on 16 vCPUs (AMD EPYC).", "phonopy, phonon spectrum and thermal properties from given force constants (10 atoms): 2 s on 4 vCPUs (AMD EPYC).", "phonopy, phonon density of states from given force constants (10 atoms): 2 s on 4 vCPUs (AMD EPYC).", "phonopy, phonon dispersion from given force constants (10 atoms): 2 s on 4 vCPUs (AMD EPYC).", "Together these used 19 vCPU-hours."]}}